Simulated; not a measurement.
{"formula": "MnMoSe4", "space_group": "P-6m2", "property": "altermagnetism and spin splitting", "method": {"name": "r²SCAN+rVV10", "program": "dft", "known_error": "Its classing of a given order agreed with a second analysis for all 137 antiferromagnets in our tests, so it is as sure as the calculated order and structure."}, "notes": ["These values belong to the calculated collinear order, which may well not be the real one, and another order would have others.", "The remaining notes are on the crystal's structure and ground state.", "Without a U, the gap in r²SCAN+rVV10 of a compound with moments on an open d shell can be several times too narrow.", "r²SCAN+rVV10 can choose the wrong magnetic order, or give one to a crystal that really has none."], "caution": "The crystal's structure or ground state is in some doubt; see the notes after the results.", "structure": {"cell": {"a": 3.356, "c": 12.739}, "sites": [["Mn", "1a", 0, 0, 0], ["Mo", "1d", "1/3", "2/3", 0.5], ["Se", "2g", 0, 0, 0.3712], ["Se", "2h", "1/3", "2/3", 0.1184]], "relaxed_in": "r²SCAN+rVV10", "starting_structure": "a calculated one from the Open Quantum Materials Database"}, "values": {"is_altermagnet": false, "largest_spin_moment_within_a_sphere_μB": 2.99}, "ground_state": {"method": "r²SCAN+rVV10", "program": "dft", "energy_above_hull_meV_per_atom": 75, "magnetic_order": "antiferromagnetic"}, "notes_on_the_results": {"notes": ["In the calculated order, spins are opposed in 2/3 of the Mn–Mn pairs at 3.36 Å. The real crystal's pattern can be another.", "It isn't an altermagnet, since a translation takes one spin's atoms to the other's, which makes the two spins' bands the same at every k-point. None of the orders that were searched is one.", "The remaining notes are on the crystal's structure and ground state.", "A non-collinear magnetic order, of which none was calculated, is likely to be lower.", "In its magnetic order, a distortion strains the crystal by up to 0.2% and shifts atoms by up to 0.04 Å, which is averaged out in the structure that is given."]}}